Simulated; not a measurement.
{"formula": "C18H18Br2N2", "space_group": "P2_1/c", "property": "point defect", "of": {"defect": "N vacancy"}, "method": {"name": "DD-RSH-CAM supercell at one k-point, with the atoms held where r²SCAN+rVV10 left them after a search in PBEsol, and corrected for its size", "program": "VASP 6.6.1, with our DFT code for the band gap and the permittivities, and pydefect 0.10.1 for the correction", "known_error": "Seven anion vacancies' levels were 0.2 eV from measured ones on average."}, "notes": ["Charges from +3 to −1 were calculated, in a supercell of 160 atoms whose images lie 12.4 Å apart. There, at one mean-value k-point, away from Γ, VASP relaxed 14 defect structures with PBEsol, and then, with r²SCAN+rVV10, the best at each charge that the defect held. A relaxation stops, often at its first step in the second functional, once it is predicted to gain under 4 meV more in the first or 8 meV in the second, and that gain is counted. One that runs out of steps may have up to 50 meV left. The size correction (after Kumagai and Oba) uses a static permittivity taken as 2.7 to 4.0 by axis. In our DFT code's perturbation theory with r²SCAN a polar vibration is too near zero in frequency to fix the permittivity, and that vibration is taken as real and very soft.", "Only the nearest neighbours are listed, so longer bonds may be left out.", "The remaining notes are on the crystal's structure and ground state.", "In a crystal of molecules, the gap in r²SCAN+rVV10 was typically 35 to 45% narrower than by G₀W₀ in our tests."], "caution": "Some of these results are doubtful; see the notes after them.", "structure": {"cell": {"a": 11.136, "b": 9.302, "c": 8.221, "beta": 98.41}, "sites": [["C", "4e", 0.0049, 0.1863, 0.4483], ["C", "4e", 0.0099, 0.0305, 0.2155], ["C", "4e", 0.0559, 0.6169, 0.1899], ["C", "4e", 0.1301, 0.1745, 0.4892], ["C", "4e", 0.1346, 0.0169, 0.2541], ["C", "4e", 0.1866, 0.638, 0.2363], ["C", "4e", 0.193, 0.0906, 0.3905], ["C", "4e", 0.3699, 0.6312, 0.4157], ["C", "4e", 0.433, 0.0105, 0.9675], ["H", "4e", 0.039, 0.0264, 0.8885], ["H", "4e", 0.0463, 0.7514, 0.9766], ["H", "4e", 0.1853, 0.5474, 0.6776], ["H", "4e", 0.1775, 0.2293, 0.596], ["H", "4e", 0.2353, 0.6827, 0.1406], ["H", "4e", 0.3879, 0.7073, 0.5184], ["H", "4e", 0.3868, 0.0607, 0.0617], ["H", "4e", 0.4076, 0.6782, 0.311], ["H", "4e", 0.4224, 0.0838, 0.862], ["N", "4e", 0.2401, 0.6097, 0.3803], ["Br", "4e", 0.3646, 0.0757, 0.4434]], "relaxed_in": "r²SCAN+rVV10", "starting_structure": "a measured one from the Crystallography Open Database"}, "values": {"host_band_gap_eV": 5.75, "stable_charges": [1, 0, -1], "transition_levels": [{"charges": "+1/0", "above_valence_band_eV": 1.77, "below_conduction_band_eV": 3.98}, {"charges": "0/-1", "above_valence_band_eV": 5.25, "below_conduction_band_eV": 0.5}]}, "ground_state": {"method": "r²SCAN+rVV10", "program": "our DFT code", "energy_above_hull_meV_per_atom": 255, "magnetic_order": "none"}, "notes_on_the_results": {"notes": ["VASP then ran DD-RSH-CAM on three of the defect's structures and on the perfect cell, with the atoms held. Those are the states that were stable in r²SCAN or might become so, and the hybrid hasn't tested any other charge. The valence-band top is the perfect cell's highest level, moved by r²SCAN's step from its k-point to the true top, and the gap of 5.7 eV is DD-RSH-CAM's by our DFT code. DD-RSH-CAM's share of exact exchange falls from 100% at short range to 34% at long range, which is the inverse of the crystal's electronic permittivity, and is half way between at 0.4 Å.", "As the Fermi level rises through the gap, the defect's charge goes from +1 to 0, then −1. (+1/0) lies 1.77 eV above the valence-band top and 3.98 eV below the conduction-band bottom. (0/−1) lies 5.25 eV above the valence-band top and 0.50 eV below the conduction-band bottom.", "Counting from the valence-band top, the study from r²SCAN+rVV10's energies, in HSE06's gap of 4.2 eV, has (+1/0) at 1.01 eV; (0/−1) at 4.06 eV. That puts (+1/0) 3.14 eV and (0/−1) 0.10 eV below HSE06's conduction-band bottom.", "At a charge of +1, one H atom nearby moves 1.2 Å towards the site, and then has 1 C at 1.08 Å, while 5 other H atoms move 0.6 to 1.1 Å, and two C have formed a bond of 1.47 Å. At a charge of 0, with one unpaired electron and 43% of the atoms' spin on two C, one H atom nearby moves 1.5 Å towards the site, and then has 1 C at 1.10 Å, while 6 other H atoms move 0.8 to 1.2 Å, and two C have formed a bond of 1.49 Å. At a charge of −1, one H atom nearby moves 1.4 Å towards the site, and then has 1 C at 1.10 Å, while 7 other H atoms move 0.8 to 1.1 Å, and two C have formed a bond of 1.49 Å.", "At a charge of −1, DD-RSH-CAM leaves a force of 1.3 eV/Å, net of any in the perfect cell, on an atom, so that state might gain up to some tenths of an eV by relaxing."]}, "run_times": {"this_property": ["Our DFT code, r²SCAN DFPT permittivity and Born charges with their ground state (80 atoms, 12 k-points, further k-points of its own for the field's response): 50 s on 16 vCPUs (Intel Xeon).", "Our DFT code, RPA@r²SCAN dielectric matrix at one q-point with its ground state (80 atoms, 1 k-point, 3,514 empty bands, 100 eV screening cutoff): 3.9 min on 16 vCPUs (Intel Xeon).", "Our DFT code, DD-RSH-CAM single point (80 atoms, 8 k-points): 3.0 min on 32 vCPUs (Intel Xeon).", "Our DFT code, DD-RSH-CAM's screened stand-in single point with band energies (80 atoms, 8 k-points, bands at 1 k-point): 2.9 min on 32 vCPUs (Intel Xeon).", "Our DFT code, r²SCAN single point, 2 runs (80 atoms): 9 s (12 k-points) and 15 s (54 k-points) on 16 vCPUs.", "Our DFT code, r²SCAN single point with band energies, 3 runs (80 atoms): from 21 s (12 k-points, bands at 20 k-points) to 30 s (12 k-points, bands at 51 k-points) on 16 vCPUs (Intel Xeon), summing to 74 s.", "Our DFT code, HSE06 single point with band energies (80 atoms, 8 k-points, bands at 1 k-point): 1.9 min on 32 vCPUs (Intel Xeon).", "Our DFT code, r²SCAN DFPT Γ-point phonons, permittivity and Born charges with their ground state (80 atoms, 12 k-points, further k-points of its own for the field's response): 5.4 min on 16 vCPUs (Intel Xeon).", "pydefect, finite-size charge corrections, 16 runs: 2 to 3 s each on 4 vCPUs (AMD EPYC), summing to 33 s.", "Its runs, timed or not, include those on the perfect crystal, and the semilocal search for the defect's structures."]}}